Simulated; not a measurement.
{"material": "I4/mmm TiAl₃(112) on Pm-3m TmIn₃(111)", "family": "joints between two conductors", "design": {"substrate": "TmIn3", "film": "TiAl3", "fit": 1}, "method": "One abrupt interface between two stoichiometric slabs in vacuum, at 0 K, with the film strained to the substrate. Indices are on the axes of each space group's standard setting. Each crystal was relaxed beforehand in r²SCAN+rVV10 in VASP. The learned potential PET-MAD ranked its faces and endings, and with D3 chose the arrangement, and but for magnetic metals and some other magnets set the film's thinning and inner displacements and each slab's far face, which DFT holds as they are. r²SCAN+rVV10 in our DFT code (PAW, 480 eV, dipole correction) relaxed up to 6 Å on each side of the interface, and the same atoms of each slab alone, for up to three pairs of endings. The values are those of the pair with the highest work of separation less the cost of its two cuts, which is the potential's less what the bare slabs gain in DFT.", "check_against_measurements": {"summary": "The works were compared with published values for 30 pairs. The 6 pairs of solid elements, whose values rest on estimated surface energies, were 0.27 J/m² off (root mean square), but the 24 of a metal on a carbide, nitride or boride, mostly measured as liquid drops and then raised by 28% (the median by which the solid metals' calculated surface energies exceed their liquids' measured surface tensions), were 1.3 J/m² too high on average, and their differences hardly beat predicting none (1.15 against 1.26 J/m²). The work functions of 41 faces, nearly all of elements, were 0.31 eV off, and 0.11 eV too low on average. Works between other compounds, and the distance, are unchecked. About a fifth of the library was added after this comparison: most of its magnets, ordered alloys and semimetals, every crystal of over 24 atoms, and those with Pr, Nd or a noble gas.", "properties": {"work of separation": {"bar": "missed, with an error in a change of 1.18 J/m², against a bar of 0.45 and 1.44 for predicting no change", "least_change_taken_as_resolved": "1.45 J/m²"}, "contact potential": {"bar": "missed, with an error in a change of 0.41 eV, against a bar of 0.30 and 0.82 for predicting no change", "least_change_taken_as_resolved": "0.45 eV"}}}, "known_limit": "Where our DFT code holds a lanthanide's 4f shell in the core, it uses pslibrary's PAW files with an added f projector. That projector was set by agreement with VASP, so a repeat in VASP isn't wholly independent.", "warnings": ["The 4f electrons of Tm are held in the core, as for a trivalent atom, by pslibrary's PAW files with an added f projector that was set by agreement with VASP.", "Nothing tests how far the two crystals would react in time, or whether this interface could be grown. Other faces, endings or oxygen contents can give very different values."], "substrate": {"formula": "TmIn3", "space_group": "Pm-3m", "lattice_lengths_A": [4.554, 4.554, 4.554], "face": "(111)", "cells_in_the_ending": 1, "outer_planes_before_relaxing": "TmIn₃, TmIn₃ at 2.6 Å", "on_the_relaxed_bare_face": "each element's outermost atom lies at a depth of 0.0 Å for In and 0.3 Å for Tm", "bare_work_function_eV": 4.12}, "film": {"formula": "TiAl3", "space_group": "I4/mmm", "lattice_lengths_A": [3.816, 3.816, 8.548], "face": "(112)", "cells_in_the_ending": 1, "outer_planes_before_relaxing": "TiAl₃, TiAl₃ at 2.3 Å", "on_the_relaxed_bare_face": "each element's outermost atom lies at a depth of 0.0 Å for Al and 0.2 Å for Ti", "note": "The lattice lengths are the unstrained crystal's, and the bare levels the strained film's.", "bare_work_function_eV": 4.26}, "fit": "4 cells of TiAl₃(112) on 3 of TmIn₃(111), with [02-1] along [1-21], in 107.8 Å² and 156 atoms; the film is strained by +3.4% and −4.4% in the plane and +0.6% along its normal", "values": {"work_of_separation_J_per_m2": 1.91, "shortest_distance_across_A": 2.76, "contact_potential_eV": 0.14}, "standard_errors": {}, "definitions": {"work_of_separation_J_per_m2": "The energy to part the interface into two relaxed slabs, with the film still strained.", "shortest_distance_across_A": "The shortest distance between an atom of the substrate and one of the film.", "contact_potential_eV": "The film's work function less the substrate's, on the bare faces that join."}, "search": ["the learned potential PET-MAD, with D3's dispersion, relaxed 32 placings, and has a work of separation of 2.08 J/m² for this one", "TmIn₃ ends, before relaxing and in one cell of its face, in TmIn₃, TmIn₃ at 2.6 Å", "TiAl₃ ends, before relaxing and in one cell of its face, in TiAl₃, TiAl₃ at 2.3 Å", "the potential has no spin, and was given Y in place of Tm"], "other_endings": [], "bonding": "shortest distance across 2.76 Å (Al–In, the film's atom first); contacts within 1.17 times their covalent radii and 0.7 Å of both atoms' shortest: Al–In 8.4 per nm² at 2.76–2.95 Å, Ti–In 8.4 per nm² at 2.90–3.38 Å, Al–Tm 4.6 per nm² at 2.97–3.49 Å, Ti–Tm 2.8 per nm² at 3.15–3.55 Å", "structure": {"cell_A": [[0.0, 11.156, 0.0], [-9.661, -5.578, 0.0], [0.0, 0.0, 38.4]], "symbols": "Tm In In In Tm In In In Tm In In In Tm In In In Tm In In In Tm In In In Tm In In In Tm In In In Tm In In In Tm In In In Tm In In In Tm In In In Tm In In In Tm In In In Tm In In In Ti Al Al Al Ti Al Al Al Ti Al Al Al Ti Al Al Al Ti Al Al Al Ti Al Al Al Ti Al Al Al Ti Al Al Al Ti Al Al Al Ti Al Al Al Ti Al Al Al Ti Al Al Al Ti Al Al Al Ti Al Al Al Ti Al Al Al Ti Al Al Al Ti Al Al Al Ti Al Al Al Ti Al Al Al Ti Al Al Al Ti Al Al Al Ti Al Al Al Ti Al Al Al Ti Al Al Al", "substrate_atoms": 60, "positions_from_the_learned_potential_A": [[-6.44, 3.72, 6.96], [-1.62, 0.94, 6.75], [-3.22, 3.69, 6.75], [-4.82, 0.94, 6.75], [-6.44, -0.0, 9.59], [-4.81, 2.78, 9.51], [-3.22, 0.03, 9.5], [-8.07, 2.78, 9.51], [-3.22, 1.86, 12.19], [-8.05, 4.65, 12.19], [-6.44, 1.86, 12.19], [-4.83, 4.65, 12.19], [-6.43, 3.73, 14.9], [-1.66, 0.95, 14.86], [-3.21, 3.69, 14.83], [-4.85, 0.92, 14.82], [-6.48, 0.01, 17.4], [-4.89, 2.71, 17.56], [-3.25, 0.05, 17.57], [-8.09, 2.85, 17.56], [-0.0, 3.72, 6.96], [-4.85, 6.52, 6.75], [-6.44, -1.89, 6.75], [-8.04, -4.64, 6.75], [-9.66, 5.58, 9.59], [-8.03, -2.8, 9.51], [-6.44, 5.61, 9.5], [-1.63, 2.78, 9.51], [-6.44, -3.72, 12.19], [-1.61, 4.65, 12.19], [-9.66, -3.72, 12.19], [-8.05, -0.93, 12.19], [-9.65, -1.86, 14.85], [-4.85, 6.52, 14.82], [-6.45, -1.86, 14.83], [-8.06, -4.63, 14.81], [-0.0, 0.04, 17.4], [-8.07, -2.75, 17.5], [-6.44, 5.65, 17.53], [-1.6, 2.89, 17.62], [-3.22, -1.86, 6.96], [-8.07, 0.94, 6.75], [-9.66, 3.69, 6.75], [-1.6, 6.52, 6.75], [-3.22, 5.58, 9.59], [-1.59, 8.36, 9.51], [-0.0, 5.61, 9.5], [-4.85, -2.8, 9.51], [0.0, 7.44, 12.19], [-4.83, -0.93, 12.19], [-3.22, 7.44, 12.19], [-1.61, 10.23, 12.19], [-3.22, 9.28, 14.91], [-8.09, 0.96, 14.86], [-0.0, 9.32, 14.82], [-1.58, 6.52, 14.86], [-3.27, 5.58, 17.35], [-1.59, 8.45, 17.6], [-0.1, 5.52, 17.62], [-4.88, 8.33, 17.54], [-1.0, 1.09, 31.55], [-3.36, 2.59, 31.65], [-0.94, 3.92, 31.58], [-8.25, -3.02, 31.58], [-4.11, 1.28, 29.29], [-1.7, -0.12, 29.27], [-8.94, -4.31, 29.3], [-1.71, 2.67, 29.3], [-9.65, -2.74, 27.0], [-2.4, 4.24, 27.0], [-2.39, 1.44, 27.0], [-9.65, -5.52, 27.0], [-3.09, 3.04, 24.71], [-0.68, 1.65, 24.71], [-0.67, 10.01, 24.71], [-3.1, 0.26, 24.71], [-1.39, 0.42, 22.43], [-3.81, 1.81, 22.44], [-1.37, 3.2, 22.42], [-8.62, -3.76, 22.44], [-2.01, 4.74, 20.15], [-9.34, -2.3, 20.12], [-9.34, -5.05, 20.3], [-2.12, 1.92, 20.18], [-3.42, 8.07, 31.55], [-5.77, -1.59, 31.65], [-3.36, -0.27, 31.58], [-1.0, 9.53, 31.58], [-6.53, -2.91, 29.29], [-4.12, 6.85, 29.27], [-1.69, 8.24, 29.3], [-4.12, -1.51, 29.3], [-2.4, -1.34, 27.0], [-4.82, 0.05, 27.0], [-4.81, -2.74, 27.0], [-2.41, 7.03, 27.0], [-5.51, -1.14, 24.71], [-3.09, 8.62, 24.71], [-3.08, 5.83, 24.71], [-5.51, 7.23, 24.71], [-3.8, 7.4, 22.43], [-6.22, -2.38, 22.43], [-3.8, -0.96, 22.44], [-1.4, 8.79, 22.4], [-4.54, 0.64, 20.15], [-2.1, -0.85, 20.06], [-2.1, 7.45, 20.15], [-4.54, -2.15, 20.23], [-8.25, -0.3, 31.55], [-0.94, 6.78, 31.65], [-8.19, 2.52, 31.58], [-5.83, 1.16, 31.58], [-1.7, 5.46, 29.29], [-8.95, -1.52, 29.27], [-6.52, -0.12, 29.3], [-8.95, 1.28, 29.3], [-7.23, 1.45, 27.0], [-9.65, 2.84, 27.0], [-9.64, 0.05, 27.0], [-7.24, -1.34, 27.0], [-0.68, 7.23, 24.71], [-7.92, 0.26, 24.71], [-7.91, -2.54, 24.71], [-0.68, 4.44, 24.71], [-8.63, -0.97, 22.43], [-1.38, 5.99, 22.44], [-8.61, 1.83, 22.43], [-6.22, 0.43, 22.44], [-9.37, 3.39, 20.15], [-6.96, 1.92, 20.04], [-6.93, -0.84, 20.25], [-9.35, 0.58, 20.24], [-5.83, 3.88, 31.55], [-8.19, 5.38, 31.65], [-5.77, 6.7, 31.58], [-3.42, 5.34, 31.58], [-8.94, 4.07, 29.29], [-6.53, 2.66, 29.27], [-4.1, 4.06, 29.3], [-6.54, 5.46, 29.3], [-4.82, 5.63, 27.0], [-7.24, -4.13, 27.0], [-7.22, 4.23, 27.0], [-4.82, 2.85, 27.0], [-7.92, 5.83, 24.71], [-5.51, 4.44, 24.71], [-5.5, 1.64, 24.71], [-7.93, 3.05, 24.71], [-6.21, 3.21, 22.37], [-8.64, 4.59, 22.46], [-6.21, 6.0, 22.39], [-3.8, 4.62, 22.43], [-6.88, -3.6, 20.0], [-4.49, 6.12, 20.1], [-4.43, 3.38, 20.18], [-7.03, 4.76, 20.17]], "relaxed_positions_A": [[-6.44, 3.72, 6.96], [-1.62, 0.94, 6.75], [-3.22, 3.69, 6.75], [-4.82, 0.94, 6.75], [-6.44, -0.0, 9.59], [-4.81, 2.78, 9.51], [-3.22, 0.03, 9.5], [-8.07, 2.78, 9.51], [-3.22, 1.86, 12.19], [-8.05, 4.65, 12.19], [-6.44, 1.86, 12.19], [-4.83, 4.65, 12.19], [-6.45, 3.74, 14.88], [-1.66, 0.95, 14.82], [-3.22, 3.72, 14.81], [-4.85, 0.93, 14.79], [-6.51, 0.07, 17.37], [-4.9, 2.72, 17.49], [-3.29, 0.01, 17.52], [-8.08, 2.91, 17.5], [-0.0, 3.72, 6.96], [-4.85, 6.52, 6.75], [-6.44, -1.89, 6.75], [-8.04, -4.64, 6.75], [-9.66, 5.58, 9.59], [-8.03, -2.8, 9.51], [-6.44, 5.61, 9.5], [-1.63, 2.78, 9.51], [-6.44, -3.72, 12.19], [-1.61, 4.65, 12.19], [-9.66, -3.72, 12.19], [-8.05, -0.93, 12.19], [-9.65, -1.87, 14.82], [-4.86, 6.53, 14.81], [-6.45, -1.85, 14.8], [-8.07, -4.63, 14.77], [-0.04, 0.04, 17.34], [-8.09, -2.71, 17.44], [-6.51, 5.67, 17.46], [-1.64, 2.89, 17.56], [-3.22, -1.86, 6.96], [-8.07, 0.94, 6.75], [-9.66, 3.69, 6.75], [-1.6, 6.52, 6.75], [-3.22, 5.58, 9.59], [-1.59, 8.36, 9.51], [-0.0, 5.61, 9.5], [-4.85, -2.8, 9.51], [0.0, 7.44, 12.19], [-4.83, -0.93, 12.19], [-3.22, 7.44, 12.19], [-1.61, 10.23, 12.19], [-3.22, 9.29, 14.9], [-8.1, 0.96, 14.82], [-0.01, 9.31, 14.78], [-1.61, 6.51, 14.84], [-3.34, 5.6, 17.37], [-1.59, 8.45, 17.55], [-0.16, 5.51, 17.56], [-4.91, 8.39, 17.51], [-0.97, 1.06, 31.55], [-3.32, 2.56, 31.65], [-0.91, 3.88, 31.58], [-8.21, -3.06, 31.58], [-4.08, 1.24, 29.29], [-1.67, -0.16, 29.27], [-8.9, -4.34, 29.3], [-1.67, 2.64, 29.3], [-9.61, -2.77, 27.0], [-2.37, 4.2, 27.0], [-2.36, 1.41, 27.0], [-9.62, -5.56, 27.0], [-3.06, 3.01, 24.71], [-0.64, 1.62, 24.71], [-0.63, 9.98, 24.71], [-3.06, 0.22, 24.71], [-1.36, 0.4, 22.4], [-3.77, 1.77, 22.43], [-1.34, 3.18, 22.42], [-8.58, -3.79, 22.43], [-1.98, 4.73, 20.08], [-9.3, -2.32, 20.1], [-9.28, -5.08, 20.25], [-2.08, 1.91, 20.17], [-3.38, 8.03, 31.55], [-5.74, -1.63, 31.65], [-3.32, -0.3, 31.58], [-0.97, 9.49, 31.58], [-6.49, -2.94, 29.29], [-4.08, 6.81, 29.27], [-1.65, 8.21, 29.3], [-4.09, -1.54, 29.3], [-2.37, -1.38, 27.0], [-4.79, 0.02, 27.0], [-4.77, -2.78, 27.0], [-2.37, 6.99, 27.0], [-5.47, -1.18, 24.71], [-3.06, 8.59, 24.71], [-3.05, 5.79, 24.71], [-5.48, 7.2, 24.71], [-3.76, 7.37, 22.41], [-6.18, -2.42, 22.41], [-3.76, -0.99, 22.44], [-1.36, 8.77, 22.39], [-4.49, 0.6, 20.09], [-2.08, -0.85, 20.02], [-2.06, 7.45, 20.14], [-4.48, -2.19, 20.23], [-8.21, -0.34, 31.55], [-0.91, 6.74, 31.65], [-8.15, 2.49, 31.58], [-5.8, 1.12, 31.58], [-1.66, 5.43, 29.29], [-8.91, -1.55, 29.27], [-6.48, -0.16, 29.3], [-8.92, 1.24, 29.3], [-7.2, 1.41, 27.0], [-9.62, 2.81, 27.0], [-9.6, 0.01, 27.0], [-7.2, -1.37, 27.0], [-0.64, 7.19, 24.71], [-7.89, 0.22, 24.71], [-7.88, -2.57, 24.71], [-0.65, 4.41, 24.71], [-8.59, -1.0, 22.4], [-1.35, 5.95, 22.42], [-8.58, 1.8, 22.42], [-6.18, 0.4, 22.43], [-9.33, 3.38, 20.07], [-6.92, 1.91, 20.0], [-6.86, -0.87, 20.21], [-9.3, 0.55, 20.2], [-5.8, 3.85, 31.55], [-8.15, 5.35, 31.65], [-5.74, 6.67, 31.58], [-3.38, 5.31, 31.58], [-8.91, 4.03, 29.29], [-6.5, 2.63, 29.27], [-4.07, 4.02, 29.3], [-6.5, 5.43, 29.3], [-4.78, 5.59, 27.0], [-7.2, -4.16, 27.0], [-7.19, 4.2, 27.0], [-4.79, 2.81, 27.0], [-7.89, 5.8, 24.71], [-5.47, 4.41, 24.71], [-5.46, 1.61, 24.71], [-7.89, 3.01, 24.71], [-6.17, 3.18, 22.33], [-8.61, 4.56, 22.44], [-6.17, 5.97, 22.39], [-3.75, 4.59, 22.42], [-6.83, -3.62, 19.92], [-4.45, 6.08, 20.13], [-4.38, 3.34, 20.16], [-6.98, 4.75, 20.15]], "largest_force_eV_per_A": 0.015}, "run_times": ["structure search with the learned potential PET-MAD and D3 (156 atoms): 140 s on 16 vCPUs (AMD EPYC).", "r²SCAN+rVV10 relaxation of a slab in our DFT code, 3 runs (60 to 156 atoms): 69 to 340 s each on 16 vCPUs (AMD EPYC, Intel Xeon).", "r²SCAN+rVV10 single point of a slab in our DFT code, 3 runs (60 to 156 atoms): 61 to 409 s each on 16 vCPUs (AMD EPYC, Intel Xeon)."]}